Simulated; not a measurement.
{"property": "migration barrier of a dopant or an impurity", "host": "TiN", "host_structure": "rock-salt", "guest": "O", "defect": "O on a site of N, paired with a vacancy of N", "definition": "The highest point of the lowest path that was found on which the guest can travel without end in at least one direction, counted from the defect's lowest form (a form is a relaxed local minimum). As for diffusion in equilibrium, the path needn't pass through that form, though a guest that starts there has to get out of it first. Only paths on which the vacancy stays within 4.3 Å of the guest's site count, so the path has any way that the vacancy needs round the guest as well as their exchange. At most one host atom may be on a site of another element, and it has to stay near the guest. It leaves out the energy to form the vacancy.", "method": "Plane-wave PAW DFT in our DFT code, on the host's r²SCAN lattice, with the supercell fixed and all atoms free. Forms were relaxed from many starts and joined by climbing-image elastic bands, in r²SCAN at 420 eV, in 128 sites with 2×2×2 k-points. In all it took 9 relaxations and 11 bands in r²SCAN. r²SCAN's barrier is from single points on the deciding structures, at 520 eV with 4×4×4 k-points. It has no spin polarisation. There is no zero-point, thermal, spin–orbit or added dispersion term.", "known_errors": "r²SCAN missed 10 measured activation energies of solutes in Cu and Al by 0.23 eV on average (at worst 0.56 too low). No other host was checked. The search can miss a lower form or path. A second one, with other random starts and twice the effort, moved 3 of 97 barriers by over 0.1 eV. VASP, on the same structures, came within 0.02 eV of 18 r²SCAN barriers of closed-shell defects in hosts with a gap, on average, and 0.11 at worst.", "migration_barrier_eV": {"r2SCAN": 3.31}, "r2SCAN_barrier_is_for_travel": "in all three dimensions", "highest_hop_in_which_the_guest_moves": {"top_over_the_lowest_form_eV": {"r2SCAN": 2.65}, "top_over_its_own_lower_end_in_r2SCAN_as_relaxed_eV": 2.67}, "directions": {"about": "These are r²SCAN's as relaxed, and those by extent count from form A. Directions and planes are in the conventional cell, and stand for their equivalents, which together may span more dimensions than one path does. All but the lowest had a lighter search, and so are upper bounds.", "r2SCAN_barriers_by_extent_of_travel_eV": {"in all three dimensions": 3.35}}, "path": {"about": "Structures and energies here are r²SCAN's as relaxed, before the final single points, and energies count from form A. A letter stands for all of a form's copies by symmetry, and a hop may be taken either way. Up to five of the lowest forms are listed, with those on the path. Other atoms than those named may lie well off their sites.", "forms": {"A": {"r2SCAN_energy_eV": 0.0, "is": "O on a site of N, with a site of N empty 3.0 Å from its own. Nearest to the guest are 6 Ti at 2.18 to 2.21 Å."}, "B": {"r2SCAN_energy_eV": 0.09, "is": "O on a site of N, with a site of N empty 4.2 Å from its own. Nearest to the guest are 6 Ti at 2.13 to 2.21 Å."}}, "hops": [{"hop": 1, "between": ["A", "A"], "largest_moves": "N by 3.0 Å", "r2SCAN_energies_along_it_eV": [0.0, 1.03, 2.54, 3.35, 3.32, 3.07, 1.78, 0.66, -0.01], "is_the_highest": true}, {"hop": 2, "between": ["A", "A"], "largest_moves": "O by 3.0 Å", "r2SCAN_energies_along_it_eV": [0.0, 0.49, 1.63, 2.56, 2.63, 2.67, 1.92, 0.52, 0.01]}], "a_sequence_of_hops_that_repeats": [1, 2], "at_the_highest_saddle": "Nearest to the guest are 6 Ti at 2.06 to 2.41 Å and 1 N at 2.40 Å."}, "r2SCAN_as_relaxed_by_sites_in_the_supercell_eV": {"128": 3.35}, "structures": {"about": "The cells are the host's r²SCAN ones. The atoms are those within 4.5 Å of the guest, in Å from it, as r²SCAN relaxed them. The saddle needn't lie beside the lowest form.", "space_group": "Fm-3m (225)", "conventional_cell_ang": [[4.233, 0.0, 0.0], [0.0, 4.233, 0.0], [0.0, 0.0, 4.233]], "supercell_ang": [[0.0, 8.465, 8.465], [8.465, 0.0, 8.465], [8.465, 8.465, 0.0]], "lowest_form": ["O 0.00 0.00 0.00", "Ti -0.07 2.17 0.00", "Ti 2.17 -0.07 0.00", "Ti -2.20 0.00 0.01", "Ti 0.00 -2.20 0.01", "Ti 0.00 0.00 -2.21", "Ti 0.00 0.00 2.21", "N 0.01 2.10 -2.09", "N 2.10 0.01 -2.09", "N 2.10 0.01 2.10", "N 0.01 2.10 2.10", "N -2.11 0.00 -2.11", "N 0.00 -2.11 -2.10", "N -2.11 -2.11 0.00", "N -2.11 0.00 2.11", "N 0.00 -2.11 2.11", "N 2.11 -2.12 0.00", "N -2.12 2.11 0.00", "Ti 2.11 -2.10 -2.11", "Ti -2.10 2.11 -2.11", "Ti -2.10 2.11 2.11", "Ti 2.11 -2.10 2.11", "Ti -2.11 -2.11 -2.11", "Ti -2.11 -2.11 2.12", "Ti 2.11 2.11 -2.18", "Ti 2.11 2.11 2.18", "N 0.00 4.23 0.00", "N 4.23 0.00 0.00", "N -4.24 -0.01 0.00", "N -0.01 -4.24 0.00", "N 0.00 0.00 -4.24", "N 0.00 0.00 4.24"], "highest_saddle": ["O 0.00 0.00 0.00", "Ti 0.11 -2.05 -0.11", "Ti 0.11 0.15 2.09", "Ti -2.09 0.16 -0.12", "Ti 2.18 0.30 -0.22", "Ti 0.14 0.22 -2.29", "N 0.97 1.75 -1.32", "Ti -0.04 2.41 0.04", "N 0.10 -1.95 2.00", "N -2.01 -1.95 -0.12", "N -2.02 0.16 2.00", "N 2.21 -1.90 -0.13", "N 0.11 -1.92 -2.23", "N 2.20 0.19 1.96", "N -1.98 0.19 -2.23", "N -2.04 2.29 -0.11", "N 0.09 2.29 2.05", "N 2.32 0.07 -2.34", "Ti -2.01 -1.94 1.99", "Ti 2.21 -1.91 1.96", "Ti -1.99 -1.92 -2.23", "Ti -2.03 2.27 2.02", "Ti 2.22 -1.97 -2.23", "Ti 2.22 2.28 2.07", "Ti -2.10 2.29 -2.25", "N 0.10 -4.08 -0.12", "Ti 2.37 2.32 -2.39", "N 0.11 0.16 4.13", "N -4.14 0.16 -0.13", "N 4.32 0.19 -0.14", "N 0.11 0.18 -4.36", "N 0.11 4.40 -0.12"]}, "warnings_in_any_run_including_those_set_aside": {"cutoff_below_recommended": "The cutoff of 420 eV is below the recommended 500 eV.", "neb_end_point": "The last end point has a residual force of 0.12 eV/Å, so the barrier from this end point is underestimated."}, "run_times": ["a stretch of the search, which is many r²SCAN relaxations and elastic bands, in our DFT code, 2 runs (127 atoms): 2,796 to 4,655 s each on 16 vCPUs (AMD EPYC).", "r²SCAN single point, at the higher cutoff and on the finer mesh, in our DFT code, 4 runs (127 atoms): 314 to 381 s each on 16 vCPUs (AMD EPYC)."]}